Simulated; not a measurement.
{"formula": "La4Ir2Ag5", "space_group": "P2/m", "property": "Mössbauer parameters", "of": {"nucleus": "193Ir"}, "method": {"name": "r²SCAN", "program": "dft", "known_error": "These runs use's own PAW data, which differ from the ground state's."}, "notes": ["Spin–orbit coupling is left out, which can move the gradients at and beside Ir. In our tests it moved some heavy elements' by next to nothing, and Bi's in Bi₂Se₃ by over half."], "values": {"sites": {"Ir": {"isomer_shift_mm_per_s": 2.27, "quadrupole_splitting_mm_per_s": 4.88, "Vzz_1e21_V_per_m2": 30.4, "asymmetry": 0.5, "Vzz_axis": "along b"}}}, "structure": {"cell": {"a": 7.531, "b": 3.938, "c": 9.213, "beta": 94.34}, "sites": [["La", "2m", 0.2744, 0, 0.5659], ["La", "2m", 0.3092, 0, 0.1453], ["Ir", "2n", 0.4305, 0.5, 0.3484], ["Ag", "1b", 0, 0.5, 0], ["Ag", "2n", 0.0428, 0.5, 0.322], ["Ag", "2n", 0.3083, 0.5, 0.854]], "relaxed_in": "r²SCAN", "starting_structure": "a calculated one from the Alexandria database"}, "ground_state": {"method": "r²SCAN", "program": "dft", "energy_above_hull_meV_per_atom": 55, "magnetic_order": "none"}, "notes_on_the_results": {"notes": ["The parameters are for atoms at rest. Velocities are for the γ ray of 73 keV. The splitting has the sign of eQVzz, for the ground level's tabulated quadrupole moment Q of +751 mb (Stone, IAEA, INDC(NDS)-0833, 2021).", "By Löwdin's projections in the DFT code, Ir's d orbitals hold 8.14 electrons, and dxy + dx²−y² − (dxz + dyz)/2 − dz² is +0.01, with z along the axis of Vzz. These counts move charge from anions to cations, so they compare only between sites with like neighbours, and to about 0.03 electron. A positive imbalance makes Vzz more positive, but uneven p orbitals, which aren't counted, often outweigh it.", "The isomer shift is against Ir metal, from the density at the nucleus by a straight line that is fitted to the measured shifts of 7 sites. So few sites make the known error itself unsure, and five of them are complex ions, which we calculated in salts of our own choice."]}, "run_times": {"this_property": ["r²SCAN single point with electric field gradients (11 atoms, 660 k-points): 2.2 min on 4 vCPUs (Intel Xeon).", "r²SCAN single point with electric field gradients on a coarser k-mesh as a check (11 atoms, 320 k-points): 89 s on 4 vCPUs (Intel Xeon).", "r²SCAN single point (11 atoms, 320 k-points): 24 s on 16 vCPUs (AMD EPYC).", "Together these used 21 vCPU-minutes."]}}